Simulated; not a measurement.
{"formula": "C16H12BrN3S", "space_group": "P-1", "property": "spin–orbit splittings at the band edges", "method": {"name": "r²SCAN with spin–orbit coupling", "program": "dft", "known_error": "In our tests on 11 semiconductors with no atom heavier than tellurium, r²SCAN's split-off energies were typically 5% under the measured ones (in Carrier and Wei, arXiv:cond-mat/0403409), while its gaps are usually too narrow, and its spin splittings have had only one test against measurement (Sakano et al., arXiv:1205.3005)."}, "notes": ["The bands, and so the gap, were made self-consistent with spin–orbit coupling, with no atom moved.", "The crystal has an inversion, which with time reversal keeps every level twofold, so no band's spins are split.", "Coordinates of k are in the reciprocal axes of the conventional cell."], "caution": "The crystal's structure or ground state is in some doubt; see the notes after the results.", "values": {"r²SCAN_gap_without_the_coupling_eV": 1.06, "r²SCAN_gap_with_the_coupling_eV": 1.06, "valence_top_at": "zone-boundary point k = (0, 0.5, 0)", "conduction_bottom_at": "Γ", "valence_spin_splitting_meV": 0, "valence_spin_splitting_coefficient_α_eV_Å": 0, "conduction_spin_splitting_meV": 0, "conduction_spin_splitting_coefficient_α_eV_Å": 0}, "structure": {"cell": {"a": 6.809, "b": 8.16, "c": 13.614, "alpha": 100.6, "beta": 103.7, "gamma": 102.98}, "sites": [["C", "2i", 0.0841, 0.2804, 0.0607], ["C", "2i", 0.104, 0.0712, 0.2047], ["C", "2i", 0.1155, 0.9681, 0.2744], ["C", "2i", 0.1715, 0.2543, 0.2401], ["C", "2i", 0.1971, 0.0405, 0.3827], ["C", "2i", 0.215, 0.939, 0.4555], ["C", "2i", 0.2213, 0.5983, 0.5879], ["C", "2i", 0.2261, 0.5448, 0.2114], ["C", "2i", 0.2383, 0.5124, 0.669], ["C", "2i", 0.2375, 0.8612, 0.5237], ["C", "2i", 0.2522, 0.3272, 0.349], ["C", "2i", 0.2627, 0.7774, 0.6049], ["C", "2i", 0.2649, 0.2228, 0.4177], ["C", "2i", 0.3037, 0.6049, 0.7715], ["C", "2i", 0.3349, 0.8748, 0.7118], ["C", "2i", 0.3564, 0.7876, 0.7951], ["H", "2i", 0.0774, 0.8046, 0.9623], ["H", "2i", 0.0406, 0.0098, 0.122], ["H", "2i", 0.0589, 0.8282, 0.2449], ["H", "2i", 0.0846, 0.3833, 0.0201], ["H", "2i", 0.1394, 0.586, 0.2651], ["H", "2i", 0.1861, 0.2051, 0.0353], ["H", "2i", 0.1717, 0.5201, 0.5084], ["H", "2i", 0.1946, 0.604, 0.1462], ["H", "2i", 0.1984, 0.3716, 0.6495], ["H", "2i", 0.3093, 0.4667, 0.3792], ["H", "2i", 0.3315, 0.281, 0.5008], ["H", "2i", 0.3945, 0.5947, 0.2529], ["N", "2i", 0.1598, 0.3577, 0.172], ["N", "2i", 0.3907, 0.0477, 0.7469], ["N", "2i", 0.428, 0.8963, 0.8905], ["S", "2i", 0.4622, 0.0902, 0.8726], ["Br", "2i", 0.3293, 0.4949, 0.8824]], "relaxed_in": "r²SCAN+rVV10", "starting_structure": "a measured one from the Crystallography Open Database"}, "ground_state": {"method": "r²SCAN+rVV10", "program": "dft", "energy_above_hull_meV_per_atom": 326, "magnetic_order": "none"}, "notes_on_the_results": {"notes": ["Without the coupling, neither edge is a threefold level that lies clear of the other bands, so no split-off energy is given.", "The remaining notes are on the crystal's structure and ground state.", "In our tests on crystals of molecules, so narrow a gap in r²SCAN+rVV10 was typically 25 to 40% narrower than HSE06's, which may itself be too narrow."]}, "run_times": {"this_property": ["r²SCAN single point, 2 runs (66 atoms): 20 s (16 k-points) and 35 s (72 k-points) on 16 vCPUs (Intel Xeon).", "r²SCAN single point with band energies, 2 runs (66 atoms, 16 k-points): 39 s (bands at 29 k-points) and 91 s (bands at 94 k-points) on 16 vCPUs (Intel Xeon).", "r²SCAN+SOC single point with band energies (66 atoms, 16 k-points, with a search for the band edges over many further k-points): 30 s on 16 vCPUs (Intel Xeon).", "Together these used 57 vCPU-minutes."]}}